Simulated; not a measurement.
{"formula": "Mg6SeS5", "space_group": "C2/m", "property": "band gap's change with temperature", "method": {"name": "the non-adiabatic theory of Allen, Heine and Cardona, with r²SCAN's electrons and harmonic phonons from displaced atoms in a supercell, and a learned potential's thermal expansion", "program": "VASP 6.6.1, with our DFT code for the Born charges, the electronic permittivity and the expansion's effect on the gap; UPET 0.3.1 for the learned potentials; phonopy 4.13.0 to test the phonons; and our own scripts for the force constants, the longest polar waves, Fröhlich's estimate and the expansion", "known_error": "In our tests on tetrahedral group IV, III–V and II–VI semiconductors, 12 slopes near 300 K were typically 12% off measurement, mostly too gentle, and 15 zero-point shifts 40% off (most against the values in Miglio et al., arXiv:2011.12765), mostly too large in size, but other crystals may err far more: in LiH the method missed nearly all of the gap's measured fall from 0 to 300 K."}, "notes": ["Each shift, and each change of the cell, is from the static crystal, whose atoms are at rest. A band edge's shift is positive upward in energy. The edges' wave vectors are the ground state's, and a real or warm crystal may order its valleys otherwise. Excitons, spin–orbit coupling and the phonons' anharmonicity are left out.", "The thermal expansion is by the quasi-harmonic approximation to first order, in the learned potential PET-OMAD, on a structure that the potential relaxed and DFT didn't. Its strains are put on the cell that is given, and DFT gives their effect on the gap.", "Such potentials' expansions are typically 10 to 20% off measurement, and sometimes far more, and they often err on which axis expands more.", "The phonons were calculated in one supercell, of 96 atoms and with one wave vector for its electrons, and interpolated to a mesh of 12×12×12, with a correction for longer polar waves.", "A broadening of the levels by 20 meV leaves the polar phonons' part of the slope unsure by about 20%, and usually too steep.", "Fröhlich's binding, αħω, is what the field of the polar phonons alone would give a carrier at its band edge, and is only for comparison. Its mass is the square of the mean of √m over directions and over the edge's bands, a polar phonon's energy from the edge.", "A band edge's k is in the reciprocal vectors of the cell that is given.", "The gap at 300 K is the ground state's gap plus the shift, so it has that gap's error.", "The remaining notes are on the crystal's structure and ground state.", "The gap in r²SCAN is typically 20 to 30% too narrow, by our tests."], "caution": "Some of these results are doubtful; see the notes after them.", "structure": {"cell": {"a": 6.43, "b": 11.138, "c": 6.428, "beta": 109.47}, "sites": [["Mg", "4i", 0.2568, 0, 0.7463], ["Mg", "8j", 0.245, 0.3293, 0.7475], ["Se", "2a", 0, 0, 0], ["S", "2d", 0, 0.5, 0.5], ["S", "4g", 0, 0.3336, 0], ["S", "4h", 0, 0.1667, 0.5]], "relaxed_in": "r²SCAN", "starting_structure": "a calculated one from the Alexandria database"}, "values": {"slope_at_300_K_meV_per_K": -0.51, "zero_point_shift_meV": -208, "shift_at_300_K_meV": -292, "change_from_0_to_300_K_meV": -84, "band_gap_at_300_K_in_r²SCAN_eV": 2.94, "by_vibrations_at_a_fixed_lattice": {"slope_at_300_K_meV_per_K": -0.38, "zero_point_shift_meV": -188, "shift_at_300_K_meV": -247}, "by_thermal_expansion": {"slope_at_300_K_meV_per_K": -0.13, "zero_point_shift_meV": -21, "shift_at_300_K_meV": -45}, "valence_edge_at_a_fixed_lattice": {"at": "Γ", "slope_at_300_K_meV_per_K": 0.31, "zero_point_shift_meV": 129, "shift_at_300_K_meV": 181}, "conduction_edge_at_a_fixed_lattice": {"at": "the zone-boundary point k = (0, 1, 0)", "slope_at_300_K_meV_per_K": -0.07, "zero_point_shift_meV": -59, "shift_at_300_K_meV": -66}, "frohlich_coupling": {"hole": 2.5, "electron": 1.3}, "frohlich_binding_meV": {"hole": 119, "electron": 64}, "frohlich_mass_m_e": {"hole": 1.2, "electron": 0.35}, "mean_electronic_permittivity": 5.0, "mean_static_permittivity": 15.5, "mean_polar_phonon_meV": 48, "mean_phonon_meV": 27, "rms_displacement_along_one_axis_pm": {"Mg": {"0 K": 6.0, "300 K": 9.7}, "S": {"0 K": 5.1, "300 K": 8.2}, "Se": {"0 K": 4.1, "300 K": 8.0}}, "volume_change_in_a_learned_potential_percent": {"0 K": 1.0, "300 K": 2.18}, "axes_change_at_300_K_in_a_learned_potential_percent": {"a": 0.72, "b": 0.74, "c": 0.69}}, "ground_state": {"method": "r²SCAN", "program": "our DFT code", "energy_above_hull_meV_per_atom": 9, "band_gap_eV": 3.23, "magnetic_order": "none"}, "notes_on_the_results": {"notes": ["A second learned potential, PET-MAD, gives its own expansion, likewise of a structure that it relaxed, which moves the gap by −17 meV at 0 K and −38 meV at 300 K, with a slope of −0.106 meV/K.", "Halving that mesh moves the shifts at 0 and 300 K by 34 and 20 meV, and the slope by 0.09 meV/K, so they are rough.", "Another valley lies close to the conduction edge, and may shift differently.", "In VASP's runs for the vibrations, the gap between the wave vectors of the ground state's edges is 3.20 eV before any shift."]}, "run_times": {"this_property": ["Our DFT code, r²SCAN single point, 8 runs (12 atoms): from 7 s (36 k-points) to 23 s (192 k-points) on 4 vCPUs (AMD EPYC), summing to 2.6 min.", "Our DFT code, r²SCAN DFPT permittivity and Born charges with their ground state (12 atoms, 36 k-points, further k-points of its own for the field's response): 26 s on 16 vCPUs (AMD EPYC).", "The learned potential PET-OMAD, relaxation, and quasi-harmonic phonons in supercells (12-atom unit cell): 2.0 min on 4 vCPUs (AMD EPYC).", "Our DFT code, r²SCAN single point with band energies, 9 runs (12 atoms, 36 k-points): from 7 s (bands at 25 k-points) to 17 s (bands at 58 k-points) on 4 vCPUs (AMD EPYC), summing to 2.0 min.", "The learned potential PET-MAD, relaxation, and quasi-harmonic phonons in supercells (12-atom unit cell): 2.7 min on 4 vCPUs (AMD EPYC)."]}}